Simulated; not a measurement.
{"formula": "LaCu2Sb2O4Te2", "space_group": "I4/mmm", "property": "Bader charges", "method": {"name": "r²SCAN+rVV10, with Bader's analysis of the density", "program": "our DFT code", "known_error": "In our tests on over 100 crystals, our DFT code's and VASP's mean charges of an element differed by 0.01 e in the median, and by about 0.3 e at most, in perchlorates, where our DFT code's match a calculation with all the electrons."}, "notes": ["A Bader charge is not an oxidation state: in a salt it's usually smaller, and in an alloy it also counts how the atoms share the space.", "Our own script averages the atoms' charges, and gives any maximum of the density on a bond between two like atoms of a non-metal or metalloid to those atoms.", "Electrons between the atoms, as in an electride, count as an atom's unless the density has a maximum there.", "The values leave out spin–orbit coupling."], "structure": {"cell": {"a": 3.892, "c": 26.271}, "sites": [["La", "2a", 0, 0, 0], ["Cu", "4d", 0, 0.5, 0.25], ["Sb", "4e", 0, 0, 0.4041], ["O", "8g", 0, 0.5, 0.0586], ["Te", "4e", 0, 0, 0.1848]], "relaxed_in": "r²SCAN+rVV10", "starting_structure": "a calculated one from the Alexandria database"}, "values": {"mean_charges_e": {"La": 2.16, "Cu": 0.21, "Sb": 1.78, "O": -1.33, "Te": -0.42}, "mean_basin_volumes_Å3": {"La": 17.3, "Cu": 13.7, "Sb": 19.2, "O": 13.3, "Te": 31.2}}, "ground_state": {"method": "r²SCAN+rVV10", "program": "our DFT code", "energy_above_hull_meV_per_atom": 46, "magnetic_order": "none"}, "run_times": {"this_property": ["Our DFT code, r²SCAN+rVV10 single point with Bader charges (11 atoms, 484 k-points): 41 s on 4 vCPUs (AMD EPYC)."]}}